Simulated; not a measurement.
{"formula": "KGaGe", "space_group": "P-6m2", "property": "effective masses", "method": {"name": "r²SCAN without spin–orbit coupling or phonons, as the bare bands' conductivity masses, averaged over each edge's carriers at 300 K", "program": "The DFT code and BoltzTraP2 26.3.1", "known_error": "In our tests against HSE06 with spin–orbit coupling, r²SCAN's mean masses were 8% off for the electrons of 12 semiconductors and 13% off for the holes of nine, which were mostly too light."}, "notes": ["A carrier's mass is the harmonic mean over directions.", "The distance to the next band is the least at one k-point, among the states within 0.1 eV of the edge.", "Spin–orbit coupling splits a degenerate valence top, and can make the holes' density-of-states mass lighter."], "caution": "Some of these results are doubtful; see the notes after them.", "structure": {"cell": {"a": 4.215, "c": 5.45}, "sites": [["K", "1a", 0, 0, 0], ["Ga", "1d", "1/3", "2/3", 0.5], ["Ge", "1f", "2/3", "1/3", 0.5]], "relaxed_in": "r²SCAN", "starting_structure": "a calculated one from the Alexandria database"}, "values": {"electron_mass_mₑ": 0.49, "electron_masses_by_direction_mₑ": {"in the ab plane": 0.39, "along c": 0.99}, "electron_density_of_states_mass_mₑ": 1.1, "effective_density_of_conduction_states_at_300_K_per_cm3": 2.8e+19, "conduction_bottom_at": "H", "distance_to_the_next_conduction_band_eV": 1.42, "hole_mass_mₑ": 0.34, "hole_masses_by_direction_mₑ": {"in the ab plane": 0.24, "along c": 3.0}, "hole_density_of_states_mass_mₑ": 1.3, "effective_density_of_valence_states_at_300_K_per_cm3": 3.7e+19, "valence_top_at": "A", "distance_to_the_next_valence_band_eV": 0.0}, "ground_state": {"method": "r²SCAN", "program": "dft", "energy_above_hull_meV_per_atom": 0, "magnetic_order": "none"}, "notes_on_the_results": {"notes": ["Two bands meet at the valence top, to within 5 meV.", "HSE06 puts the valence top at K, so the holes' masses may differ from these.", "The remaining notes are on the crystal's structure and ground state.", "In r²SCAN, a gap as narrow as this crystal's is often half the real one, or less."]}, "run_times": {"this_property": ["r²SCAN single point with band energies, 6 runs (3 atoms, 384 k-points): from 5 s (bands at 70 k-points) to 16 s (bands at 240 k-points) on 4 vCPUs (Intel Xeon), summing to 59 s.", "BoltzTraP2, band interpolation and Boltzmann transport (3 atoms, 3 bands, 665 irreducible k-points): 83 s on 4 vCPUs (AMD EPYC).", "Together these used 9.5 vCPU-minutes."]}}